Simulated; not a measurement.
{"formula": "Zn2SnO4", "space_group": "P4_122", "property": "relaxed structure and formation energy", "method": {"name": "r²SCAN", "program": "dft", "known_error": "On oxides and halides in our tests, it missed measured formation enthalpies by 0.07 eV per atom and volumes by 1% on average. Its competing phases and elements may have used one too. Put on one zero, their energies agreed within 0.13 meV per atom in nine of ten, but about one magnetic run in fifty ended in another state."}, "notes": ["A learned potential took the relaxation's first steps, and DFT finished it. No distortion of lower symmetry was looked for, except any that an order of spins or orbitals brings, so the crystal may be unstable against one.", "The values with spin–orbit coupling rest on a further run, with no atom moved. All the others leave it out.", "The hull is built from a list of measured and predicted phases of these elements, in the same method. Most of those were relaxed by a learned potential and then loosely by DFT, which in a few left the potential's cell as it was.", "A label such as Zn1 counts that element's sites, in the structure's order.", "The formation energy is relative to hcp Zn, grey Sn and O₂ molecules.", "The gap of an oxide of Zn, Cd, In or tetravalent Sn in r²SCAN is often half the real one."], "structure": {"cell": {"a": 6.133, "c": 8.615}, "sites": [["Zn", "4a", 0, 0.2249, 0], ["Zn", "4c", 0.2538, 0.2538, 0.375], ["Sn", "4b", 0.5, 0.234, 0], ["O", "8d", 0.0102, 0.2554, 0.7561], ["O", "8d", 0.2574, 0.4776, 0.9901]], "relaxed_in": "r²SCAN", "before_relaxation": {"source": "a calculated one from the Alexandria database", "space_group": "P4_122", "cell": {"a": 6.226, "c": 8.763}, "sites": [["Zn", "4a", 0, 0.2259, 0], ["Zn", "4c", 0.2534, 0.2534, 0.375], ["Sn", "4b", 0.5, 0.2344, 0], ["O", "8d", 0.011, 0.2556, 0.7559], ["O", "8d", 0.2573, 0.4779, 0.9897]]}}, "values": {"formation_energy_eV_per_atom": -1.729, "energy_above_hull_meV_per_atom": 8, "cohesive_energy_eV_per_atom": 4.24, "band_gap_eV": 2.01, "gap_is_direct": true, "least_direct_gap_eV": 2.01, "density_g_per_cm3": 6.42, "volume_Å3_per_atom": 11.58, "magnetic_order": "none", "formation_energy_with_spin_orbit_eV_per_atom": -1.725, "band_gap_with_spin_orbit_eV": 2.01, "least_direct_gap_with_spin_orbit_eV": 2.01, "dimensions_of_bonding": 3, "is_polar": false, "nearest_neighbours_Å": {"Zn–O": 1.97, "Sn–O": 2.03}, "neighbours": {"Zn1": "6 O (2 at 2.05, 2 at 2.11 and 2 at 2.21 Å) [ZnO₆ octahedron, angles 83 to 100°]", "Zn2": "4 O (2 at 1.97 and 2 at 2.02 Å) [ZnO₄ tetrahedron]", "Sn": "6 O (2 at 2.03, 2 at 2.08 and 2 at 2.11 Å) [SnO₆ octahedron, angles 82 to 97°]", "O1": "3 Zn (1 at 1.97, 1 at 2.05 and 1 at 2.11 Å) and 1 Sn at 2.03 Å", "O2": "2 Zn at 2.02 and 2.21 Å and 2 Sn at 2.08 and 2.11 Å"}, "shortest_distances_of_other_pairs_Å": {"Zn–Zn": 2.91, "Zn–Sn": 3.07, "Sn–Sn": 3.16}, "lowest_mixture_of_other_formulas": [{"formula": "ZnO", "space_group": "P6_3mc", "share_of_atoms": 0.571, "formation_energy_eV_per_atom": -1.636, "structure_is_from": "the Materials Project"}, {"formula": "SnO2", "space_group": "P4_2/mnm", "share_of_atoms": 0.429, "formation_energy_eV_per_atom": -1.869, "structure_is_from": "the Materials Project"}], "energy_above_that_mixture_meV_per_atom": 8}, "measured": ["Measured on Zn2SnO4 (spinel, Fd-3m): density 6.393 g/cm³ (X-ray density)."], "notes_on_the_results": {"notes": ["Through its 6 O, Zn1 shares edges with 2 Zn and 4 Sn, and corners with 6 Zn (Zn–O–Zn 121 to 123°). Through its 4 O, Zn2 shares corners with 6 Zn (Zn–O–Zn 121 to 123°) and 6 Sn. Through its 6 O, Sn shares edges with 4 Zn and 2 Sn, and corners with 6 Zn.", "Another structure of this formula, one from the Materials Project in space group Imma, lies 11 meV per atom above the crystal.", "No moments survive from a start with parallel spins.", "The band gap is direct, at Γ. The valence bands are as high at Z, to within 0.01 eV."]}, "run_times": {"relaxation_and_ground_state": ["The learned potential PET-MAD, first guess at the structure, which DFT may not use (28 atoms): 17 s on 4 vCPUs (AMD EPYC).", "r²SCAN single point, 3 runs (28 atoms): from 16 s (36 k-points) to 36 s (108 k-points) on 4 vCPUs (AMD EPYC), summing to 83 s.", "r²SCAN relaxation (28 atoms, 36 k-points, 4 steps): 7 s on 16 vCPUs (AMD EPYC).", "r²SCAN single point with band energies, 2 runs (28 atoms, 36 k-points): 14 s (bands at 30 k-points) and 16 s (bands at 43 k-points) on 16 vCPUs (AMD EPYC).", "r²SCAN+SOC single point with band energies (28 atoms, 36 k-points, bands at 12 k-points): 31 s on 16 vCPUs (AMD EPYC).", "Together these used 25 vCPU-minutes."]}}